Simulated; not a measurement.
{"formula": "C4H14B5NO11", "space_group": "P-1", "property": "refractive index and optical absorption", "method": {"name": "r²SCAN+rVV10 by independent particles, moved to HSE06's gap, without excitons, local fields, phonons or spin–orbit coupling", "program": "dft", "known_error": "In our tests on three crystals of molecules or rare-gas atoms the refractive index was 6 to 9% too high, partly because their relaxed cells are denser than the measured ones."}, "notes": ["The onsets rest on HSE06's gap, which is too narrow in such crystals, and leave out excitons, which lower a real edge and so take back much of that error, or reverse it. In our two tests, that gap lay 0.3 and 0.4 eV above the measured edge of absorption.", "The remaining notes are on the crystal's structure and ground state.", "In a crystal of molecules, the gap in r²SCAN+rVV10 was typically 35 to 45% narrower than by G₀W₀ in our tests."], "structure": {"cell": {"a": 8.666, "b": 8.909, "c": 9.193, "alpha": 73.85, "beta": 78.65, "gamma": 64.27}, "sites": [["C", "2i", 0.002, 0.132, 0.2853], ["C", "2i", 0.0684, 0.6812, 0.795], ["C", "2i", 0.1514, 0.27, 0.0075], ["C", "2i", 0.2294, 0.0804, 0.075], ["H", "2i", 0.0163, 0.6113, 0.7514], ["H", "2i", 0.0193, 0.8808, 0.5918], ["H", "2i", 0.0557, 0.9383, 0.7491], ["H", "2i", 0.1108, 0.3482, 0.5212], ["H", "2i", 0.1726, 0.2913, 0.8839], ["H", "2i", 0.2083, 0.6259, 0.7749], ["H", "2i", 0.1747, 0.0123, 0.034], ["H", "2i", 0.2102, 0.3373, 0.0464], ["H", "2i", 0.2387, 0.9249, 0.2951], ["H", "2i", 0.2533, 0.1088, 0.2835], ["H", "2i", 0.2877, 0.1389, 0.6776], ["H", "2i", 0.3685, 0.0258, 0.0506], ["H", "2i", 0.3671, 0.6047, 0.4279], ["H", "2i", 0.4421, 0.6605, 0.929], ["B", "2i", 0.0712, 0.6445, 0.313], ["B", "2i", 0.2779, 0.6494, 0.1006], ["B", "2i", 0.3388, 0.3888, 0.3038], ["B", "2i", 0.4118, 0.734, 0.5418], ["B", "2i", 0.4573, 0.9127, 0.6639], ["O", "2i", 0.0294, 0.6605, 0.9546], ["O", "2i", 0.0841, 0.2721, 0.6142], ["O", "2i", 0.1351, 0.7369, 0.1903], ["O", "2i", 0.1586, 0.4719, 0.3612], ["O", "2i", 0.3175, 0.7215, 0.4461], ["O", "2i", 0.332, 0.7379, 0.971], ["O", "2i", 0.3531, 0.8874, 0.5848], ["O", "2i", 0.3686, 0.4777, 0.1489], ["O", "2i", 0.3829, 0.2108, 0.3049], ["O", "2i", 0.4048, 0.0635, 0.7054], ["O", "2i", 0.4454, 0.4009, 0.4043], ["N", "2i", 0.191, 0.0532, 0.2437]], "relaxed_in": "r²SCAN+rVV10", "starting_structure": "a measured one from the Crystallography Open Database"}, "values": {"refractive_index_at_long_wavelengths": 1.51, "electronic_permittivity": 2.3, "refractive_index_at_589_nm": 1.52, "refractive_index_at_589_nm_by_polarisation": {"at 38° from a": 1.5, "at 42° from c": 1.52, "at 56° from b": 1.55}, "birefringence_at_long_wavelengths": 0.043, "birefringence_at_589_nm": 0.044, "abbe_number": 84, "onset_of_direct_absorption_at_1_per_μm_eV": 7.39, "onset_above_band_gap_eV": 0.36, "onset_of_direct_absorption_at_10_per_μm_eV": 9.11, "direct_absorption_at_589_nm_per_μm": 0, "efficiency_of_an_ideal_solar_cell_0.5_μm_thick_by_direct_absorption_percent": 0.0}, "ground_state": {"method": "r²SCAN+rVV10", "program": "dft", "energy_above_hull_meV_per_atom": 78, "magnetic_order": "none"}, "notes_on_the_results": {"notes": ["Every transition is moved up by 1.29 eV, which makes the least direct gap 7.03 eV, as in HSE06. That is also its band gap, to within 0.02 eV.", "The transition across r²SCAN+rVV10's least direct gap, at Γ, is weak: its Kane energy 2|p|²/m is 0.07 eV, as a mean over polarisations. The first transition at that point whose mean Kane energy is 1 eV or more lies 2.11 eV higher.", "Direct absorption that is under 1 per μm, but can still matter in a thick piece, begins at the least direct gap of 7.03 eV.", "Some polarisation reaches 1 per μm at 7.25 eV, and at 8.01 eV all of them do, a spread of 0.77 eV. The first polarisation lies at 39° from a and the last at 32° from c, 80° apart. In between, the strongest absorption falls back to 0.85 per μm, at 7.83 eV.", "Up to 14 eV, the mean ε₂, smoothed by 0.1 eV, has a peak of 2.0 at 10.2 eV."]}, "run_times": {"this_property": ["HSE06 single point with band energies (70 atoms, 12 k-points, bands at 6 k-points): 37 s on 32 vCPUs (Intel Xeon).", "r²SCAN+rVV10 single point with independent-particle optics (70 atoms, 36 k-points, 282 bands, k·p interpolation between the k-points): 42 s on 16 vCPUs (AMD EPYC).", "r²SCAN+rVV10 single point with independent-particle optics (70 atoms, 36 k-points, 1 k-point for the optics, 116 empty bands): 42 s on 16 vCPUs (AMD EPYC).", "Together these used 42 vCPU-minutes."]}}